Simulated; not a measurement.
{"series": "Trapped holes in amorphous In–Zn oxide (In:Zn = 2:1)", "what_changes": "the site", "about": "These values are gathered from the members' own records, and the series may have further members that aren't given here. A pair of members is compared in the methods that have both. The methods disagree on it if two put it in opposite orders, each by more than any stated margin, and it's otherwise too close to tell if one is within that margin. Signs are counted likewise. A percentage is null where the mean size is within the margin. Agreement between methods doesn't show that they're right.", "quantities": [{"quantity": "the level (+2/0) from the conduction edge, in eV", "methods_and_checks": ["Plane-wave PAW DFT in our DFT code, in periodic amorphous cells of about 72 metal atoms that a learned potential quenched and r²SCAN relaxed. r²SCAN found the structures, and the hybrids are single points there. DD-PBE0 has 1/ε∞ of exact exchange, and HISS is a double range-separated hybrid. Each site is an O that was chosen for having the largest share of its cell's highest filled level in r²SCAN. \"HSE06, relaxed\" is no single point, but has each structure converged again in HSE06. At each charge DFT relaxed starting structures about the site. Where a first round of those gave a form of the wanted sort, with an even number of electrons, a learned potential proposed more. The lowest form of that sort was taken, which needn't be the lowest in the cell. Where hops were searched, it then settled, step by step, into any lower minimum that it reaches with its charge kept, either over less than 0.2 eV or, if that minimum is no hop away, by a way no higher than its lowest hop. The film wasn't annealed about it. No atom comes or goes, and charge 0 is the perfect film. At +2 two O are bonded, as a peroxide. The first starts lay within about 3.5 Å of the chosen O, and were followed wherever they relaxed to. At +1 one hole is trapped, within 4.2 Å of the chosen O, and may lie on other atoms. A single hole counts as trapped if two atoms have at least 0.45 of its spin in r²SCAN, by Hirshfeld's moments. r²SCAN tends to spread a hole, and to distort the film too little about it. It may find none where a hybrid would, and the hybrids' single points may bind one too weakly. That, or a missed form, would make the correlation energy U too low. So a hole was also relaxed in HSE06 directly, with the metals pushed back from one O near the defect, and the spin set there. It began from r²SCAN's lowest minimum, or from the form with no hole, and r²SCAN's starts may include its result. In \"HSE06, relaxed\", levels and comparisons between sites take the lower of the two forms, unless that hole went over 4.2 Å away. Where it's over 0.1 eV the lower, those comparisons leave out the other methods' values that involve this charge, as a film's means always do. They leave out those values in every method where HSE06's hole didn't stay at the defect, and r²SCAN's lies over 0.2 eV above one that spread or went elsewhere. A formation energy has the Fermi level at the same method's conduction edge and has Kumagai and Oba's correction for a charge's images. A level (q/q′) is the Fermi level at which those charges' lowest forms tie. Unless they say otherwise, levels are counted from the same method's conduction edge in the perfect cell, with its atoms at rest, so a positive one is in the band. The valence edge is that cell's highest filled level, and a level under it means that the holes would rather be in the band. Two charges' forms may lie at different places, and what is calculated from both then includes the energy of that move. A site that has no such form, as one that traps nothing, has no value. At 30 sites of ten such defects in three compositions, r²SCAN's search was repeated with up to twice the starts and other random shakes. Of their 55 forms, 51 kept their energy within 0.05 eV. The other four differed by 0.3 to 0.5 eV (20 to 35% of r²SCAN's mean gap), two each way, so a search can miss a lower form. In cells four times as large, relaxed again in r²SCAN at the lower cutoff and with no new search, 55 formation energies moved by 0.13 eV, and 39 levels by 0.12 (root mean squares; both about 9% of that gap). Those of charged added O, of two holes and of two trapped electrons moved by up to 0.5. One lone hole spread further there. At the same structures, 16 r²SCAN levels differed in VASP by 0.04 eV, and 47 formation energies by 0.08 (root mean squares; 3 and 6% of that gap). From each method's conduction edge, 27 two-electron levels of added O, and of N, F or Cl in an O's place, lay on average 0.60 eV higher in r²SCAN than in the RPA with G₀W₀'s edge, and 0.42 higher in HSE06 (20 and 14% of G₀W₀'s gap). DD-PBE0's and HISS's differed from the RPA's by 2 and 4% of it (root mean squares). No energy or level of this defect in an amorphous film was compared with a measurement, so those and their trends with composition are unchecked. We found no sound measured energy of a peroxide of In, Ga or Zn. In crystals, the enthalpies of making Li₂O₂, SrO₂ and BaO₂ from their metals' oxides and O₂ were compared with measured ones, at 298 K and with r²SCAN's harmonic modes. HSE06's were too high by 0.29 eV for each added O (a root mean square; 49% of their size), which misses our bar of 0.2 eV, DD-PBE0's by 49%, HISS's by 41% and r²SCAN's by 27%. HSE06's changes between metals were off by 17% of the measured changes, within our bar of 50%. In crystalline β-Ga₂O₃ a spin resonance is put down to a hole that traps itself on one O, though that is disputed. r²SCAN's search found none there, which is a miss. HSE06's direct relaxation was added after that, and so doesn't count, but traps one, with its level 0.14 eV (3% of the gap) over the valence edge. HSE06's gap of amorphous InGaZnO₄ is 21% under measured ones, and DD-PBE0's and HISS's are 8 to 9% over."], "members": [{"member": "cell 1, site 83", "r²SCAN": -1.14, "HSE06": -1.27, "DD-PBE0": -1.56, "HISS": -1.71, "HSE06, relaxed": -1.32}, {"member": "cell 2, site 157", "r²SCAN": -1.05, "HSE06": -1.2, "DD-PBE0": -1.49, "HISS": -1.7}, {"member": "cell 3, site 135", "r²SCAN": -0.98, "HSE06": -1.12, "DD-PBE0": -1.4, "HISS": -1.6, "HSE06, relaxed": -1.13}, {"member": "cell 4, site 135", "r²SCAN": -0.82, "HSE06": -0.95, "DD-PBE0": -1.24, "HISS": -1.37, "HSE06, relaxed": -1.0}, {"member": "cell 5, site 98", "r²SCAN": -1.05, "HSE06": -1.21, "DD-PBE0": -1.5, "HISS": -1.69, "HSE06, relaxed": -1.2}, {"member": "cell 6, site 121", "r²SCAN": -0.96, "HSE06": -1.07, "DD-PBE0": -1.36, "HISS": -1.51, "HSE06, relaxed": -1.09}, {"member": "cell 7, site 110", "r²SCAN": -0.86, "HSE06": -1.02, "DD-PBE0": -1.31, "HISS": -1.47, "HSE06, relaxed": -1.05}, {"member": "cell 8, site 90", "r²SCAN": -0.89, "HSE06": -1.04, "DD-PBE0": -1.33, "HISS": -1.53, "HSE06, relaxed": -1.06}], "agreement": {"margin": 0.05, "all methods": {"on_each_member's_sign": {"agree": 8, "disagree": 0}, "on_each_pair's_order": {"agree": 20, "disagree": 0, "too_close_to_tell": 8}}, "HSE06 against r²SCAN": {"on_each_member's_sign": {"agree": 8, "disagree": 0}, "on_each_pair's_order": {"agree": 22, "disagree": 0, "too_close_to_tell": 6}, "mean_difference": -0.141, "mean_absolute_difference_as_percent_of_the_mean_size": 14.6, "mean_absolute_difference_in_changes_between_members_as_percent_of_their_mean_size": 15.4}, "DD-PBE0 against r²SCAN": {"on_each_member's_sign": {"agree": 8, "disagree": 0}, "on_each_pair's_order": {"agree": 22, "disagree": 0, "too_close_to_tell": 6}, "mean_difference": -0.43, "mean_absolute_difference_as_percent_of_the_mean_size": 44.4, "mean_absolute_difference_in_changes_between_members_as_percent_of_their_mean_size": 15.7}, "HISS against r²SCAN": {"on_each_member's_sign": {"agree": 8, "disagree": 0}, "on_each_pair's_order": {"agree": 20, "disagree": 0, "too_close_to_tell": 8}, "mean_difference": -0.604, "mean_absolute_difference_as_percent_of_the_mean_size": 62.3, "mean_absolute_difference_in_changes_between_members_as_percent_of_their_mean_size": 37.1}, "HSE06, relaxed against r²SCAN": {"on_each_member's_sign": {"agree": 7, "disagree": 0}, "on_each_pair's_order": {"agree": 16, "disagree": 0, "too_close_to_tell": 5}, "mean_difference": -0.164, "mean_absolute_difference_as_percent_of_the_mean_size": 17.2, "mean_absolute_difference_in_changes_between_members_as_percent_of_their_mean_size": 18.9}}}, {"quantity": "the level (+2/+1) from the conduction edge, in eV", "methods_and_checks": ["Plane-wave PAW DFT in our DFT code, in periodic amorphous cells of about 72 metal atoms that a learned potential quenched and r²SCAN relaxed. r²SCAN found the structures, and the hybrids are single points there. DD-PBE0 has 1/ε∞ of exact exchange, and HISS is a double range-separated hybrid. Each site is an O that was chosen for having the largest share of its cell's highest filled level in r²SCAN. \"HSE06, relaxed\" is no single point, but has each structure converged again in HSE06. At each charge DFT relaxed starting structures about the site. Where a first round of those gave a form of the wanted sort, with an even number of electrons, a learned potential proposed more. The lowest form of that sort was taken, which needn't be the lowest in the cell. Where hops were searched, it then settled, step by step, into any lower minimum that it reaches with its charge kept, either over less than 0.2 eV or, if that minimum is no hop away, by a way no higher than its lowest hop. The film wasn't annealed about it. No atom comes or goes, and charge 0 is the perfect film. At +2 two O are bonded, as a peroxide. The first starts lay within about 3.5 Å of the chosen O, and were followed wherever they relaxed to. At +1 one hole is trapped, within 4.2 Å of the chosen O, and may lie on other atoms. A single hole counts as trapped if two atoms have at least 0.45 of its spin in r²SCAN, by Hirshfeld's moments. r²SCAN tends to spread a hole, and to distort the film too little about it. It may find none where a hybrid would, and the hybrids' single points may bind one too weakly. That, or a missed form, would make the correlation energy U too low. So a hole was also relaxed in HSE06 directly, with the metals pushed back from one O near the defect, and the spin set there. It began from r²SCAN's lowest minimum, or from the form with no hole, and r²SCAN's starts may include its result. In \"HSE06, relaxed\", levels and comparisons between sites take the lower of the two forms, unless that hole went over 4.2 Å away. Where it's over 0.1 eV the lower, those comparisons leave out the other methods' values that involve this charge, as a film's means always do. They leave out those values in every method where HSE06's hole didn't stay at the defect, and r²SCAN's lies over 0.2 eV above one that spread or went elsewhere. A formation energy has the Fermi level at the same method's conduction edge and has Kumagai and Oba's correction for a charge's images. A level (q/q′) is the Fermi level at which those charges' lowest forms tie. Unless they say otherwise, levels are counted from the same method's conduction edge in the perfect cell, with its atoms at rest, so a positive one is in the band. The valence edge is that cell's highest filled level, and a level under it means that the holes would rather be in the band. Two charges' forms may lie at different places, and what is calculated from both then includes the energy of that move. A site that has no such form, as one that traps nothing, has no value. At 30 sites of ten such defects in three compositions, r²SCAN's search was repeated with up to twice the starts and other random shakes. Of their 55 forms, 51 kept their energy within 0.05 eV. The other four differed by 0.3 to 0.5 eV (20 to 35% of r²SCAN's mean gap), two each way, so a search can miss a lower form. In cells four times as large, relaxed again in r²SCAN at the lower cutoff and with no new search, 55 formation energies moved by 0.13 eV, and 39 levels by 0.12 (root mean squares; both about 9% of that gap). Those of charged added O, of two holes and of two trapped electrons moved by up to 0.5. One lone hole spread further there. At the same structures, 16 r²SCAN levels differed in VASP by 0.04 eV, and 47 formation energies by 0.08 (root mean squares; 3 and 6% of that gap). From each method's conduction edge, 27 two-electron levels of added O, and of N, F or Cl in an O's place, lay on average 0.60 eV higher in r²SCAN than in the RPA with G₀W₀'s edge, and 0.42 higher in HSE06 (20 and 14% of G₀W₀'s gap). DD-PBE0's and HISS's differed from the RPA's by 2 and 4% of it (root mean squares). No energy or level of this defect in an amorphous film was compared with a measurement, so those and their trends with composition are unchecked. We found no sound measured energy of a peroxide of In, Ga or Zn. In crystals, the enthalpies of making Li₂O₂, SrO₂ and BaO₂ from their metals' oxides and O₂ were compared with measured ones, at 298 K and with r²SCAN's harmonic modes. HSE06's were too high by 0.29 eV for each added O (a root mean square; 49% of their size), which misses our bar of 0.2 eV, DD-PBE0's by 49%, HISS's by 41% and r²SCAN's by 27%. HSE06's changes between metals were off by 17% of the measured changes, within our bar of 50%. In crystalline β-Ga₂O₃ a spin resonance is put down to a hole that traps itself on one O, though that is disputed. r²SCAN's search found none there, which is a miss. HSE06's direct relaxation was added after that, and so doesn't count, but traps one, with its level 0.14 eV (3% of the gap) over the valence edge. HSE06's gap of amorphous InGaZnO₄ is 21% under measured ones, and DD-PBE0's and HISS's are 8 to 9% over."], "members": [{"member": "cell 1, site 83", "HSE06, relaxed": -0.66}, {"member": "cell 3, site 135", "r²SCAN": -0.58, "HSE06": -0.53, "DD-PBE0": -0.82, "HISS": -1.02, "HSE06, relaxed": -0.61}, {"member": "cell 4, site 135", "note": "Its charges' forms lie 5.3 Å apart.", "r²SCAN": -0.72, "HSE06": -0.52, "DD-PBE0": -0.8, "HISS": -0.82, "HSE06, relaxed": -0.42}, {"member": "cell 5, site 98", "HSE06, relaxed": -0.85}, {"member": "cell 6, site 121", "HSE06, relaxed": -0.82}, {"member": "cell 7, site 110", "note": "Its charges' forms lie 2.1 Å apart.", "r²SCAN": -0.75, "HSE06": -0.5, "DD-PBE0": -0.78, "HISS": -0.85, "HSE06, relaxed": -0.61}, {"member": "cell 8, site 90", "r²SCAN": -0.58, "HSE06": -0.52, "DD-PBE0": -0.81, "HISS": -0.97, "HSE06, relaxed": -0.58}], "agreement": {"margin": 0.05, "all methods": {"on_each_member's_sign": {"agree": 4, "disagree": 0}, "on_each_pair's_order": {"agree": 0, "disagree": 4, "too_close_to_tell": 2}}, "r²SCAN against HSE06, relaxed": {"on_each_member's_sign": {"agree": 4, "disagree": 0}, "on_each_pair's_order": {"agree": 0, "disagree": 2, "too_close_to_tell": 4}, "mean_difference": -0.102, "mean_absolute_difference_as_percent_of_the_mean_size": 21.2, "mean_absolute_difference_in_changes_between_members_as_percent_of_their_mean_size": 188.3}, "HSE06 against HSE06, relaxed": {"on_each_member's_sign": {"agree": 4, "disagree": 0}, "on_each_pair's_order": {"agree": 0, "disagree": 0, "too_close_to_tell": 6}, "mean_difference": 0.0375, "mean_absolute_difference_as_percent_of_the_mean_size": 15.8, "mean_absolute_difference_in_changes_between_members_as_percent_of_their_mean_size": 108.3}, "DD-PBE0 against HSE06, relaxed": {"on_each_member's_sign": {"agree": 4, "disagree": 0}, "on_each_pair's_order": {"agree": 0, "disagree": 0, "too_close_to_tell": 6}, "mean_difference": -0.248, "mean_absolute_difference_as_percent_of_the_mean_size": 44.6, "mean_absolute_difference_in_changes_between_members_as_percent_of_their_mean_size": 108.3}, "HISS against HSE06, relaxed": {"on_each_member's_sign": {"agree": 4, "disagree": 0}, "on_each_pair's_order": {"agree": 2, "disagree": 0, "too_close_to_tell": 4}, "mean_difference": -0.36, "mean_absolute_difference_as_percent_of_the_mean_size": 64.9, "mean_absolute_difference_in_changes_between_members_as_percent_of_their_mean_size": 86.7}}}, {"quantity": "the level (+1/0) from the conduction edge, in eV", "methods_and_checks": ["Plane-wave PAW DFT in our DFT code, in periodic amorphous cells of about 72 metal atoms that a learned potential quenched and r²SCAN relaxed. r²SCAN found the structures, and the hybrids are single points there. DD-PBE0 has 1/ε∞ of exact exchange, and HISS is a double range-separated hybrid. Each site is an O that was chosen for having the largest share of its cell's highest filled level in r²SCAN. \"HSE06, relaxed\" is no single point, but has each structure converged again in HSE06. At each charge DFT relaxed starting structures about the site. Where a first round of those gave a form of the wanted sort, with an even number of electrons, a learned potential proposed more. The lowest form of that sort was taken, which needn't be the lowest in the cell. Where hops were searched, it then settled, step by step, into any lower minimum that it reaches with its charge kept, either over less than 0.2 eV or, if that minimum is no hop away, by a way no higher than its lowest hop. The film wasn't annealed about it. No atom comes or goes, and charge 0 is the perfect film. At +2 two O are bonded, as a peroxide. The first starts lay within about 3.5 Å of the chosen O, and were followed wherever they relaxed to. At +1 one hole is trapped, within 4.2 Å of the chosen O, and may lie on other atoms. A single hole counts as trapped if two atoms have at least 0.45 of its spin in r²SCAN, by Hirshfeld's moments. r²SCAN tends to spread a hole, and to distort the film too little about it. It may find none where a hybrid would, and the hybrids' single points may bind one too weakly. That, or a missed form, would make the correlation energy U too low. So a hole was also relaxed in HSE06 directly, with the metals pushed back from one O near the defect, and the spin set there. It began from r²SCAN's lowest minimum, or from the form with no hole, and r²SCAN's starts may include its result. In \"HSE06, relaxed\", levels and comparisons between sites take the lower of the two forms, unless that hole went over 4.2 Å away. Where it's over 0.1 eV the lower, those comparisons leave out the other methods' values that involve this charge, as a film's means always do. They leave out those values in every method where HSE06's hole didn't stay at the defect, and r²SCAN's lies over 0.2 eV above one that spread or went elsewhere. A formation energy has the Fermi level at the same method's conduction edge and has Kumagai and Oba's correction for a charge's images. A level (q/q′) is the Fermi level at which those charges' lowest forms tie. Unless they say otherwise, levels are counted from the same method's conduction edge in the perfect cell, with its atoms at rest, so a positive one is in the band. The valence edge is that cell's highest filled level, and a level under it means that the holes would rather be in the band. Two charges' forms may lie at different places, and what is calculated from both then includes the energy of that move. A site that has no such form, as one that traps nothing, has no value. At 30 sites of ten such defects in three compositions, r²SCAN's search was repeated with up to twice the starts and other random shakes. Of their 55 forms, 51 kept their energy within 0.05 eV. The other four differed by 0.3 to 0.5 eV (20 to 35% of r²SCAN's mean gap), two each way, so a search can miss a lower form. In cells four times as large, relaxed again in r²SCAN at the lower cutoff and with no new search, 55 formation energies moved by 0.13 eV, and 39 levels by 0.12 (root mean squares; both about 9% of that gap). Those of charged added O, of two holes and of two trapped electrons moved by up to 0.5. One lone hole spread further there. At the same structures, 16 r²SCAN levels differed in VASP by 0.04 eV, and 47 formation energies by 0.08 (root mean squares; 3 and 6% of that gap). From each method's conduction edge, 27 two-electron levels of added O, and of N, F or Cl in an O's place, lay on average 0.60 eV higher in r²SCAN than in the RPA with G₀W₀'s edge, and 0.42 higher in HSE06 (20 and 14% of G₀W₀'s gap). DD-PBE0's and HISS's differed from the RPA's by 2 and 4% of it (root mean squares). No energy or level of this defect in an amorphous film was compared with a measurement, so those and their trends with composition are unchecked. We found no sound measured energy of a peroxide of In, Ga or Zn. In crystals, the enthalpies of making Li₂O₂, SrO₂ and BaO₂ from their metals' oxides and O₂ were compared with measured ones, at 298 K and with r²SCAN's harmonic modes. HSE06's were too high by 0.29 eV for each added O (a root mean square; 49% of their size), which misses our bar of 0.2 eV, DD-PBE0's by 49%, HISS's by 41% and r²SCAN's by 27%. HSE06's changes between metals were off by 17% of the measured changes, within our bar of 50%. In crystalline β-Ga₂O₃ a spin resonance is put down to a hole that traps itself on one O, though that is disputed. r²SCAN's search found none there, which is a miss. HSE06's direct relaxation was added after that, and so doesn't count, but traps one, with its level 0.14 eV (3% of the gap) over the valence edge. HSE06's gap of amorphous InGaZnO₄ is 21% under measured ones, and DD-PBE0's and HISS's are 8 to 9% over."], "members": [{"member": "cell 1, site 83", "HSE06, relaxed": -1.99}, {"member": "cell 2, site 157", "HSE06, relaxed": -1.76}, {"member": "cell 3, site 135", "r²SCAN": -1.37, "HSE06": -1.7, "DD-PBE0": -1.98, "HISS": -2.18, "HSE06, relaxed": -1.65}, {"member": "cell 4, site 135", "r²SCAN": -0.92, "HSE06": -1.37, "DD-PBE0": -1.67, "HISS": -1.92, "HSE06, relaxed": -1.57}, {"member": "cell 5, site 98", "HSE06, relaxed": -1.54}, {"member": "cell 6, site 121", "HSE06, relaxed": -1.35}, {"member": "cell 7, site 110", "r²SCAN": -0.98, "HSE06": -1.54, "DD-PBE0": -1.84, "HISS": -2.1, "HSE06, relaxed": -1.5}, {"member": "cell 8, site 90", "r²SCAN": -1.2, "HSE06": -1.56, "DD-PBE0": -1.85, "HISS": -2.08, "HSE06, relaxed": -1.54}], "agreement": {"margin": 0.05, "all methods": {"on_each_member's_sign": {"agree": 4, "disagree": 0}, "on_each_pair's_order": {"agree": 3, "disagree": 1, "too_close_to_tell": 2}}, "r²SCAN against HSE06, relaxed": {"on_each_member's_sign": {"agree": 4, "disagree": 0}, "on_each_pair's_order": {"agree": 3, "disagree": 1, "too_close_to_tell": 2}, "mean_difference": 0.448, "mean_absolute_difference_as_percent_of_the_mean_size": 28.6, "mean_absolute_difference_in_changes_between_members_as_percent_of_their_mean_size": 268.8}, "HSE06 against HSE06, relaxed": {"on_each_member's_sign": {"agree": 4, "disagree": 0}, "on_each_pair's_order": {"agree": 3, "disagree": 1, "too_close_to_tell": 2}, "mean_difference": 0.0225, "mean_absolute_difference_as_percent_of_the_mean_size": 5.0, "mean_absolute_difference_in_changes_between_members_as_percent_of_their_mean_size": 160.4}, "DD-PBE0 against HSE06, relaxed": {"on_each_member's_sign": {"agree": 4, "disagree": 0}, "on_each_pair's_order": {"agree": 3, "disagree": 1, "too_close_to_tell": 2}, "mean_difference": -0.27, "mean_absolute_difference_as_percent_of_the_mean_size": 17.3, "mean_absolute_difference_in_changes_between_members_as_percent_of_their_mean_size": 154.2}, "HISS against HSE06, relaxed": {"on_each_member's_sign": {"agree": 4, "disagree": 0}, "on_each_pair's_order": {"agree": 3, "disagree": 1, "too_close_to_tell": 2}, "mean_difference": -0.505, "mean_absolute_difference_as_percent_of_the_mean_size": 32.3, "mean_absolute_difference_in_changes_between_members_as_percent_of_their_mean_size": 158.3}}}, {"quantity": "the level (+2/0) over the valence edge, in eV", "methods_and_checks": ["Plane-wave PAW DFT in our DFT code, in periodic amorphous cells of about 72 metal atoms that a learned potential quenched and r²SCAN relaxed. r²SCAN found the structures, and the hybrids are single points there. DD-PBE0 has 1/ε∞ of exact exchange, and HISS is a double range-separated hybrid. Each site is an O that was chosen for having the largest share of its cell's highest filled level in r²SCAN. \"HSE06, relaxed\" is no single point, but has each structure converged again in HSE06. At each charge DFT relaxed starting structures about the site. Where a first round of those gave a form of the wanted sort, with an even number of electrons, a learned potential proposed more. The lowest form of that sort was taken, which needn't be the lowest in the cell. Where hops were searched, it then settled, step by step, into any lower minimum that it reaches with its charge kept, either over less than 0.2 eV or, if that minimum is no hop away, by a way no higher than its lowest hop. The film wasn't annealed about it. No atom comes or goes, and charge 0 is the perfect film. At +2 two O are bonded, as a peroxide. The first starts lay within about 3.5 Å of the chosen O, and were followed wherever they relaxed to. At +1 one hole is trapped, within 4.2 Å of the chosen O, and may lie on other atoms. A single hole counts as trapped if two atoms have at least 0.45 of its spin in r²SCAN, by Hirshfeld's moments. r²SCAN tends to spread a hole, and to distort the film too little about it. It may find none where a hybrid would, and the hybrids' single points may bind one too weakly. That, or a missed form, would make the correlation energy U too low. So a hole was also relaxed in HSE06 directly, with the metals pushed back from one O near the defect, and the spin set there. It began from r²SCAN's lowest minimum, or from the form with no hole, and r²SCAN's starts may include its result. In \"HSE06, relaxed\", levels and comparisons between sites take the lower of the two forms, unless that hole went over 4.2 Å away. Where it's over 0.1 eV the lower, those comparisons leave out the other methods' values that involve this charge, as a film's means always do. They leave out those values in every method where HSE06's hole didn't stay at the defect, and r²SCAN's lies over 0.2 eV above one that spread or went elsewhere. A formation energy has the Fermi level at the same method's conduction edge and has Kumagai and Oba's correction for a charge's images. A level (q/q′) is the Fermi level at which those charges' lowest forms tie. Unless they say otherwise, levels are counted from the same method's conduction edge in the perfect cell, with its atoms at rest, so a positive one is in the band. The valence edge is that cell's highest filled level, and a level under it means that the holes would rather be in the band. Two charges' forms may lie at different places, and what is calculated from both then includes the energy of that move. A site that has no such form, as one that traps nothing, has no value. At 30 sites of ten such defects in three compositions, r²SCAN's search was repeated with up to twice the starts and other random shakes. Of their 55 forms, 51 kept their energy within 0.05 eV. The other four differed by 0.3 to 0.5 eV (20 to 35% of r²SCAN's mean gap), two each way, so a search can miss a lower form. In cells four times as large, relaxed again in r²SCAN at the lower cutoff and with no new search, 55 formation energies moved by 0.13 eV, and 39 levels by 0.12 (root mean squares; both about 9% of that gap). Those of charged added O, of two holes and of two trapped electrons moved by up to 0.5. One lone hole spread further there. At the same structures, 16 r²SCAN levels differed in VASP by 0.04 eV, and 47 formation energies by 0.08 (root mean squares; 3 and 6% of that gap). From each method's conduction edge, 27 two-electron levels of added O, and of N, F or Cl in an O's place, lay on average 0.60 eV higher in r²SCAN than in the RPA with G₀W₀'s edge, and 0.42 higher in HSE06 (20 and 14% of G₀W₀'s gap). DD-PBE0's and HISS's differed from the RPA's by 2 and 4% of it (root mean squares). No energy or level of this defect in an amorphous film was compared with a measurement, so those and their trends with composition are unchecked. We found no sound measured energy of a peroxide of In, Ga or Zn. In crystals, the enthalpies of making Li₂O₂, SrO₂ and BaO₂ from their metals' oxides and O₂ were compared with measured ones, at 298 K and with r²SCAN's harmonic modes. HSE06's were too high by 0.29 eV for each added O (a root mean square; 49% of their size), which misses our bar of 0.2 eV, DD-PBE0's by 49%, HISS's by 41% and r²SCAN's by 27%. HSE06's changes between metals were off by 17% of the measured changes, within our bar of 50%. In crystalline β-Ga₂O₃ a spin resonance is put down to a hole that traps itself on one O, though that is disputed. r²SCAN's search found none there, which is a miss. HSE06's direct relaxation was added after that, and so doesn't count, but traps one, with its level 0.14 eV (3% of the gap) over the valence edge. HSE06's gap of amorphous InGaZnO₄ is 21% under measured ones, and DD-PBE0's and HISS's are 8 to 9% over."], "members": [{"member": "cell 1, site 83", "r²SCAN": -0.19, "HSE06": 0.7, "DD-PBE0": 1.06, "HISS": 1.12, "HSE06, relaxed": 0.73}, {"member": "cell 2, site 157", "r²SCAN": -0.33, "HSE06": 0.61, "DD-PBE0": 0.97, "HISS": 0.99}, {"member": "cell 3, site 135", "r²SCAN": -0.09, "HSE06": 0.76, "DD-PBE0": 1.12, "HISS": 1.15, "HSE06, relaxed": 0.81}, {"member": "cell 4, site 135", "r²SCAN": 0.06, "HSE06": 0.95, "DD-PBE0": 1.31, "HISS": 1.42, "HSE06, relaxed": 0.97}, {"member": "cell 5, site 98", "r²SCAN": -0.13, "HSE06": 0.77, "DD-PBE0": 1.13, "HISS": 1.18, "HSE06, relaxed": 0.86}, {"member": "cell 6, site 121", "r²SCAN": -0.17, "HSE06": 0.77, "DD-PBE0": 1.13, "HISS": 1.23, "HSE06, relaxed": 0.82}, {"member": "cell 7, site 110", "r²SCAN": 0.04, "HSE06": 0.92, "DD-PBE0": 1.28, "HISS": 1.36, "HSE06, relaxed": 0.96}, {"member": "cell 8, site 90", "r²SCAN": -0.07, "HSE06": 0.85, "DD-PBE0": 1.21, "HISS": 1.25, "HSE06, relaxed": 0.93}], "agreement": {"margin": 0.05, "all methods": {"on_each_member's_sign": {"agree": 1, "disagree": 6, "too_close_to_tell": 1}, "on_each_pair's_order": {"agree": 18, "disagree": 1, "too_close_to_tell": 9}}, "HSE06 against r²SCAN": {"on_each_member's_sign": {"agree": 1, "disagree": 6, "too_close_to_tell": 1}, "on_each_pair's_order": {"agree": 22, "disagree": 0, "too_close_to_tell": 6}, "mean_difference": 0.901, "mean_absolute_difference_as_percent_of_the_mean_size": 667.6, "mean_absolute_difference_in_changes_between_members_as_percent_of_their_mean_size": 24.4}, "DD-PBE0 against r²SCAN": {"on_each_member's_sign": {"agree": 1, "disagree": 6, "too_close_to_tell": 1}, "on_each_pair's_order": {"agree": 22, "disagree": 0, "too_close_to_tell": 6}, "mean_difference": 1.26, "mean_absolute_difference_as_percent_of_the_mean_size": 934.3, "mean_absolute_difference_in_changes_between_members_as_percent_of_their_mean_size": 24.4}, "HISS against r²SCAN": {"on_each_member's_sign": {"agree": 1, "disagree": 6, "too_close_to_tell": 1}, "on_each_pair's_order": {"agree": 20, "disagree": 1, "too_close_to_tell": 7}, "mean_difference": 1.32, "mean_absolute_difference_as_percent_of_the_mean_size": 979.6, "mean_absolute_difference_in_changes_between_members_as_percent_of_their_mean_size": 33.2}, "HSE06, relaxed against r²SCAN": {"on_each_member's_sign": {"agree": 1, "disagree": 5, "too_close_to_tell": 1}, "on_each_pair's_order": {"agree": 13, "disagree": 0, "too_close_to_tell": 8}, "mean_difference": 0.947, "mean_absolute_difference_as_percent_of_the_mean_size": 884.0, "mean_absolute_difference_in_changes_between_members_as_percent_of_their_mean_size": 43.1}}}, {"quantity": "the level (+2/+1) over the valence edge, in eV", "methods_and_checks": ["Plane-wave PAW DFT in our DFT code, in periodic amorphous cells of about 72 metal atoms that a learned potential quenched and r²SCAN relaxed. r²SCAN found the structures, and the hybrids are single points there. DD-PBE0 has 1/ε∞ of exact exchange, and HISS is a double range-separated hybrid. Each site is an O that was chosen for having the largest share of its cell's highest filled level in r²SCAN. \"HSE06, relaxed\" is no single point, but has each structure converged again in HSE06. At each charge DFT relaxed starting structures about the site. Where a first round of those gave a form of the wanted sort, with an even number of electrons, a learned potential proposed more. The lowest form of that sort was taken, which needn't be the lowest in the cell. Where hops were searched, it then settled, step by step, into any lower minimum that it reaches with its charge kept, either over less than 0.2 eV or, if that minimum is no hop away, by a way no higher than its lowest hop. The film wasn't annealed about it. No atom comes or goes, and charge 0 is the perfect film. At +2 two O are bonded, as a peroxide. The first starts lay within about 3.5 Å of the chosen O, and were followed wherever they relaxed to. At +1 one hole is trapped, within 4.2 Å of the chosen O, and may lie on other atoms. A single hole counts as trapped if two atoms have at least 0.45 of its spin in r²SCAN, by Hirshfeld's moments. r²SCAN tends to spread a hole, and to distort the film too little about it. It may find none where a hybrid would, and the hybrids' single points may bind one too weakly. That, or a missed form, would make the correlation energy U too low. So a hole was also relaxed in HSE06 directly, with the metals pushed back from one O near the defect, and the spin set there. It began from r²SCAN's lowest minimum, or from the form with no hole, and r²SCAN's starts may include its result. In \"HSE06, relaxed\", levels and comparisons between sites take the lower of the two forms, unless that hole went over 4.2 Å away. Where it's over 0.1 eV the lower, those comparisons leave out the other methods' values that involve this charge, as a film's means always do. They leave out those values in every method where HSE06's hole didn't stay at the defect, and r²SCAN's lies over 0.2 eV above one that spread or went elsewhere. A formation energy has the Fermi level at the same method's conduction edge and has Kumagai and Oba's correction for a charge's images. A level (q/q′) is the Fermi level at which those charges' lowest forms tie. Unless they say otherwise, levels are counted from the same method's conduction edge in the perfect cell, with its atoms at rest, so a positive one is in the band. The valence edge is that cell's highest filled level, and a level under it means that the holes would rather be in the band. Two charges' forms may lie at different places, and what is calculated from both then includes the energy of that move. A site that has no such form, as one that traps nothing, has no value. At 30 sites of ten such defects in three compositions, r²SCAN's search was repeated with up to twice the starts and other random shakes. Of their 55 forms, 51 kept their energy within 0.05 eV. The other four differed by 0.3 to 0.5 eV (20 to 35% of r²SCAN's mean gap), two each way, so a search can miss a lower form. In cells four times as large, relaxed again in r²SCAN at the lower cutoff and with no new search, 55 formation energies moved by 0.13 eV, and 39 levels by 0.12 (root mean squares; both about 9% of that gap). Those of charged added O, of two holes and of two trapped electrons moved by up to 0.5. One lone hole spread further there. At the same structures, 16 r²SCAN levels differed in VASP by 0.04 eV, and 47 formation energies by 0.08 (root mean squares; 3 and 6% of that gap). From each method's conduction edge, 27 two-electron levels of added O, and of N, F or Cl in an O's place, lay on average 0.60 eV higher in r²SCAN than in the RPA with G₀W₀'s edge, and 0.42 higher in HSE06 (20 and 14% of G₀W₀'s gap). DD-PBE0's and HISS's differed from the RPA's by 2 and 4% of it (root mean squares). No energy or level of this defect in an amorphous film was compared with a measurement, so those and their trends with composition are unchecked. We found no sound measured energy of a peroxide of In, Ga or Zn. In crystals, the enthalpies of making Li₂O₂, SrO₂ and BaO₂ from their metals' oxides and O₂ were compared with measured ones, at 298 K and with r²SCAN's harmonic modes. HSE06's were too high by 0.29 eV for each added O (a root mean square; 49% of their size), which misses our bar of 0.2 eV, DD-PBE0's by 49%, HISS's by 41% and r²SCAN's by 27%. HSE06's changes between metals were off by 17% of the measured changes, within our bar of 50%. In crystalline β-Ga₂O₃ a spin resonance is put down to a hole that traps itself on one O, though that is disputed. r²SCAN's search found none there, which is a miss. HSE06's direct relaxation was added after that, and so doesn't count, but traps one, with its level 0.14 eV (3% of the gap) over the valence edge. HSE06's gap of amorphous InGaZnO₄ is 21% under measured ones, and DD-PBE0's and HISS's are 8 to 9% over."], "members": [{"member": "cell 1, site 83", "HSE06, relaxed": 1.39}, {"member": "cell 3, site 135", "r²SCAN": 0.31, "HSE06": 1.34, "DD-PBE0": 1.7, "HISS": 1.73, "HSE06, relaxed": 1.33}, {"member": "cell 4, site 135", "note": "Its charges' forms lie 5.3 Å apart.", "r²SCAN": 0.17, "HSE06": 1.37, "DD-PBE0": 1.74, "HISS": 1.97, "HSE06, relaxed": 1.55}, {"member": "cell 5, site 98", "HSE06, relaxed": 1.2}, {"member": "cell 6, site 121", "HSE06, relaxed": 1.08}, {"member": "cell 7, site 110", "note": "Its charges' forms lie 2.1 Å apart.", "r²SCAN": 0.16, "HSE06": 1.44, "DD-PBE0": 1.81, "HISS": 1.98, "HSE06, relaxed": 1.4}, {"member": "cell 8, site 90", "r²SCAN": 0.24, "HSE06": 1.37, "DD-PBE0": 1.73, "HISS": 1.8, "HSE06, relaxed": 1.41}], "agreement": {"margin": 0.05, "all methods": {"on_each_member's_sign": {"agree": 4, "disagree": 0}, "on_each_pair's_order": {"agree": 0, "disagree": 6}}, "r²SCAN against HSE06, relaxed": {"on_each_member's_sign": {"agree": 4, "disagree": 0}, "on_each_pair's_order": {"agree": 0, "disagree": 4, "too_close_to_tell": 2}, "mean_difference": -1.2, "mean_absolute_difference_as_percent_of_the_mean_size": 84.5, "mean_absolute_difference_in_changes_between_members_as_percent_of_their_mean_size": 171.6}, "HSE06 against HSE06, relaxed": {"on_each_member's_sign": {"agree": 4, "disagree": 0}, "on_each_pair's_order": {"agree": 1, "disagree": 1, "too_close_to_tell": 4}, "mean_difference": -0.0425, "mean_absolute_difference_as_percent_of_the_mean_size": 4.7, "mean_absolute_difference_in_changes_between_members_as_percent_of_their_mean_size": 106.0}, "DD-PBE0 against HSE06, relaxed": {"on_each_member's_sign": {"agree": 4, "disagree": 0}, "on_each_pair's_order": {"agree": 1, "disagree": 1, "too_close_to_tell": 4}, "mean_difference": 0.323, "mean_absolute_difference_as_percent_of_the_mean_size": 22.7, "mean_absolute_difference_in_changes_between_members_as_percent_of_their_mean_size": 106.0}, "HISS against HSE06, relaxed": {"on_each_member's_sign": {"agree": 4, "disagree": 0}, "on_each_pair's_order": {"agree": 4, "disagree": 0, "too_close_to_tell": 2}, "mean_difference": 0.448, "mean_absolute_difference_as_percent_of_the_mean_size": 31.5, "mean_absolute_difference_in_changes_between_members_as_percent_of_their_mean_size": 88.1}}}, {"quantity": "the level (+1/0) over the valence edge, in eV", "methods_and_checks": ["Plane-wave PAW DFT in our DFT code, in periodic amorphous cells of about 72 metal atoms that a learned potential quenched and r²SCAN relaxed. r²SCAN found the structures, and the hybrids are single points there. DD-PBE0 has 1/ε∞ of exact exchange, and HISS is a double range-separated hybrid. Each site is an O that was chosen for having the largest share of its cell's highest filled level in r²SCAN. \"HSE06, relaxed\" is no single point, but has each structure converged again in HSE06. At each charge DFT relaxed starting structures about the site. Where a first round of those gave a form of the wanted sort, with an even number of electrons, a learned potential proposed more. The lowest form of that sort was taken, which needn't be the lowest in the cell. Where hops were searched, it then settled, step by step, into any lower minimum that it reaches with its charge kept, either over less than 0.2 eV or, if that minimum is no hop away, by a way no higher than its lowest hop. The film wasn't annealed about it. No atom comes or goes, and charge 0 is the perfect film. At +2 two O are bonded, as a peroxide. The first starts lay within about 3.5 Å of the chosen O, and were followed wherever they relaxed to. At +1 one hole is trapped, within 4.2 Å of the chosen O, and may lie on other atoms. A single hole counts as trapped if two atoms have at least 0.45 of its spin in r²SCAN, by Hirshfeld's moments. r²SCAN tends to spread a hole, and to distort the film too little about it. It may find none where a hybrid would, and the hybrids' single points may bind one too weakly. That, or a missed form, would make the correlation energy U too low. So a hole was also relaxed in HSE06 directly, with the metals pushed back from one O near the defect, and the spin set there. It began from r²SCAN's lowest minimum, or from the form with no hole, and r²SCAN's starts may include its result. In \"HSE06, relaxed\", levels and comparisons between sites take the lower of the two forms, unless that hole went over 4.2 Å away. Where it's over 0.1 eV the lower, those comparisons leave out the other methods' values that involve this charge, as a film's means always do. They leave out those values in every method where HSE06's hole didn't stay at the defect, and r²SCAN's lies over 0.2 eV above one that spread or went elsewhere. A formation energy has the Fermi level at the same method's conduction edge and has Kumagai and Oba's correction for a charge's images. A level (q/q′) is the Fermi level at which those charges' lowest forms tie. Unless they say otherwise, levels are counted from the same method's conduction edge in the perfect cell, with its atoms at rest, so a positive one is in the band. The valence edge is that cell's highest filled level, and a level under it means that the holes would rather be in the band. Two charges' forms may lie at different places, and what is calculated from both then includes the energy of that move. A site that has no such form, as one that traps nothing, has no value. At 30 sites of ten such defects in three compositions, r²SCAN's search was repeated with up to twice the starts and other random shakes. Of their 55 forms, 51 kept their energy within 0.05 eV. The other four differed by 0.3 to 0.5 eV (20 to 35% of r²SCAN's mean gap), two each way, so a search can miss a lower form. In cells four times as large, relaxed again in r²SCAN at the lower cutoff and with no new search, 55 formation energies moved by 0.13 eV, and 39 levels by 0.12 (root mean squares; both about 9% of that gap). Those of charged added O, of two holes and of two trapped electrons moved by up to 0.5. One lone hole spread further there. At the same structures, 16 r²SCAN levels differed in VASP by 0.04 eV, and 47 formation energies by 0.08 (root mean squares; 3 and 6% of that gap). From each method's conduction edge, 27 two-electron levels of added O, and of N, F or Cl in an O's place, lay on average 0.60 eV higher in r²SCAN than in the RPA with G₀W₀'s edge, and 0.42 higher in HSE06 (20 and 14% of G₀W₀'s gap). DD-PBE0's and HISS's differed from the RPA's by 2 and 4% of it (root mean squares). No energy or level of this defect in an amorphous film was compared with a measurement, so those and their trends with composition are unchecked. We found no sound measured energy of a peroxide of In, Ga or Zn. In crystals, the enthalpies of making Li₂O₂, SrO₂ and BaO₂ from their metals' oxides and O₂ were compared with measured ones, at 298 K and with r²SCAN's harmonic modes. HSE06's were too high by 0.29 eV for each added O (a root mean square; 49% of their size), which misses our bar of 0.2 eV, DD-PBE0's by 49%, HISS's by 41% and r²SCAN's by 27%. HSE06's changes between metals were off by 17% of the measured changes, within our bar of 50%. In crystalline β-Ga₂O₃ a spin resonance is put down to a hole that traps itself on one O, though that is disputed. r²SCAN's search found none there, which is a miss. HSE06's direct relaxation was added after that, and so doesn't count, but traps one, with its level 0.14 eV (3% of the gap) over the valence edge. HSE06's gap of amorphous InGaZnO₄ is 21% under measured ones, and DD-PBE0's and HISS's are 8 to 9% over."], "members": [{"member": "cell 1, site 83", "HSE06, relaxed": 0.06}, {"member": "cell 2, site 157", "HSE06, relaxed": 0.19}, {"member": "cell 3, site 135", "r²SCAN": -0.49, "HSE06": 0.18, "DD-PBE0": 0.54, "HISS": 0.57, "HSE06, relaxed": 0.29}, {"member": "cell 4, site 135", "r²SCAN": -0.04, "HSE06": 0.52, "DD-PBE0": 0.87, "HISS": 0.87, "HSE06, relaxed": 0.4}, {"member": "cell 5, site 98", "HSE06, relaxed": 0.52}, {"member": "cell 6, site 121", "HSE06, relaxed": 0.55}, {"member": "cell 7, site 110", "r²SCAN": -0.07, "HSE06": 0.4, "DD-PBE0": 0.76, "HISS": 0.73, "HSE06, relaxed": 0.51}, {"member": "cell 8, site 90", "r²SCAN": -0.37, "HSE06": 0.33, "DD-PBE0": 0.69, "HISS": 0.69, "HSE06, relaxed": 0.45}], "agreement": {"margin": 0.05, "all methods": {"on_each_member's_sign": {"agree": 0, "disagree": 3, "too_close_to_tell": 1}, "on_each_pair's_order": {"agree": 3, "disagree": 1, "too_close_to_tell": 2}}, "r²SCAN against HSE06, relaxed": {"on_each_member's_sign": {"agree": 0, "disagree": 3, "too_close_to_tell": 1}, "on_each_pair's_order": {"agree": 4, "disagree": 0, "too_close_to_tell": 2}, "mean_difference": -0.655, "mean_absolute_difference_as_percent_of_the_mean_size": 158.8, "mean_absolute_difference_in_changes_between_members_as_percent_of_their_mean_size": 188.7}, "HSE06 against HSE06, relaxed": {"on_each_member's_sign": {"agree": 4, "disagree": 0}, "on_each_pair's_order": {"agree": 4, "disagree": 1, "too_close_to_tell": 1}, "mean_difference": -0.055, "mean_absolute_difference_as_percent_of_the_mean_size": 27.9, "mean_absolute_difference_in_changes_between_members_as_percent_of_their_mean_size": 101.4}, "DD-PBE0 against HSE06, relaxed": {"on_each_member's_sign": {"agree": 4, "disagree": 0}, "on_each_pair's_order": {"agree": 4, "disagree": 1, "too_close_to_tell": 1}, "mean_difference": 0.302, "mean_absolute_difference_as_percent_of_the_mean_size": 73.3, "mean_absolute_difference_in_changes_between_members_as_percent_of_their_mean_size": 97.2}, "HISS against HSE06, relaxed": {"on_each_member's_sign": {"agree": 4, "disagree": 0}, "on_each_pair's_order": {"agree": 3, "disagree": 1, "too_close_to_tell": 2}, "mean_difference": 0.302, "mean_absolute_difference_as_percent_of_the_mean_size": 73.3, "mean_absolute_difference_in_changes_between_members_as_percent_of_their_mean_size": 111.3}}}, {"quantity": "the correlation energy U, which is the second electron's level less the first's, in eV", "methods_and_checks": ["Plane-wave PAW DFT in our DFT code, in periodic amorphous cells of about 72 metal atoms that a learned potential quenched and r²SCAN relaxed. r²SCAN found the structures, and the hybrids are single points there. DD-PBE0 has 1/ε∞ of exact exchange, and HISS is a double range-separated hybrid. Each site is an O that was chosen for having the largest share of its cell's highest filled level in r²SCAN. \"HSE06, relaxed\" is no single point, but has each structure converged again in HSE06. At each charge DFT relaxed starting structures about the site. Where a first round of those gave a form of the wanted sort, with an even number of electrons, a learned potential proposed more. The lowest form of that sort was taken, which needn't be the lowest in the cell. Where hops were searched, it then settled, step by step, into any lower minimum that it reaches with its charge kept, either over less than 0.2 eV or, if that minimum is no hop away, by a way no higher than its lowest hop. The film wasn't annealed about it. No atom comes or goes, and charge 0 is the perfect film. At +2 two O are bonded, as a peroxide. The first starts lay within about 3.5 Å of the chosen O, and were followed wherever they relaxed to. At +1 one hole is trapped, within 4.2 Å of the chosen O, and may lie on other atoms. A single hole counts as trapped if two atoms have at least 0.45 of its spin in r²SCAN, by Hirshfeld's moments. r²SCAN tends to spread a hole, and to distort the film too little about it. It may find none where a hybrid would, and the hybrids' single points may bind one too weakly. That, or a missed form, would make the correlation energy U too low. So a hole was also relaxed in HSE06 directly, with the metals pushed back from one O near the defect, and the spin set there. It began from r²SCAN's lowest minimum, or from the form with no hole, and r²SCAN's starts may include its result. In \"HSE06, relaxed\", levels and comparisons between sites take the lower of the two forms, unless that hole went over 4.2 Å away. Where it's over 0.1 eV the lower, those comparisons leave out the other methods' values that involve this charge, as a film's means always do. They leave out those values in every method where HSE06's hole didn't stay at the defect, and r²SCAN's lies over 0.2 eV above one that spread or went elsewhere. A formation energy has the Fermi level at the same method's conduction edge and has Kumagai and Oba's correction for a charge's images. A level (q/q′) is the Fermi level at which those charges' lowest forms tie. Unless they say otherwise, levels are counted from the same method's conduction edge in the perfect cell, with its atoms at rest, so a positive one is in the band. The valence edge is that cell's highest filled level, and a level under it means that the holes would rather be in the band. Two charges' forms may lie at different places, and what is calculated from both then includes the energy of that move. A site that has no such form, as one that traps nothing, has no value. At 30 sites of ten such defects in three compositions, r²SCAN's search was repeated with up to twice the starts and other random shakes. Of their 55 forms, 51 kept their energy within 0.05 eV. The other four differed by 0.3 to 0.5 eV (20 to 35% of r²SCAN's mean gap), two each way, so a search can miss a lower form. In cells four times as large, relaxed again in r²SCAN at the lower cutoff and with no new search, 55 formation energies moved by 0.13 eV, and 39 levels by 0.12 (root mean squares; both about 9% of that gap). Those of charged added O, of two holes and of two trapped electrons moved by up to 0.5. One lone hole spread further there. At the same structures, 16 r²SCAN levels differed in VASP by 0.04 eV, and 47 formation energies by 0.08 (root mean squares; 3 and 6% of that gap). From each method's conduction edge, 27 two-electron levels of added O, and of N, F or Cl in an O's place, lay on average 0.60 eV higher in r²SCAN than in the RPA with G₀W₀'s edge, and 0.42 higher in HSE06 (20 and 14% of G₀W₀'s gap). DD-PBE0's and HISS's differed from the RPA's by 2 and 4% of it (root mean squares). No energy or level of this defect in an amorphous film was compared with a measurement, so those and their trends with composition are unchecked. We found no sound measured energy of a peroxide of In, Ga or Zn. In crystals, the enthalpies of making Li₂O₂, SrO₂ and BaO₂ from their metals' oxides and O₂ were compared with measured ones, at 298 K and with r²SCAN's harmonic modes. HSE06's were too high by 0.29 eV for each added O (a root mean square; 49% of their size), which misses our bar of 0.2 eV, DD-PBE0's by 49%, HISS's by 41% and r²SCAN's by 27%. HSE06's changes between metals were off by 17% of the measured changes, within our bar of 50%. In crystalline β-Ga₂O₃ a spin resonance is put down to a hole that traps itself on one O, though that is disputed. r²SCAN's search found none there, which is a miss. HSE06's direct relaxation was added after that, and so doesn't count, but traps one, with its level 0.14 eV (3% of the gap) over the valence edge. HSE06's gap of amorphous InGaZnO₄ is 21% under measured ones, and DD-PBE0's and HISS's are 8 to 9% over."], "members": [{"member": "cell 1, site 83", "HSE06, relaxed": -1.33}, {"member": "cell 3, site 135", "r²SCAN": -0.79, "HSE06": -1.16, "DD-PBE0": -1.16, "HISS": -1.16, "HSE06, relaxed": -1.05}, {"member": "cell 4, site 135", "note": "Its charges' forms lie 5.3 Å apart.", "r²SCAN": -0.21, "HSE06": -0.85, "DD-PBE0": -0.87, "HISS": -1.1, "HSE06, relaxed": -1.15}, {"member": "cell 5, site 98", "HSE06, relaxed": -0.69}, {"member": "cell 6, site 121", "HSE06, relaxed": -0.54}, {"member": "cell 7, site 110", "note": "Its charges' forms lie 2.1 Å apart.", "r²SCAN": -0.24, "HSE06": -1.04, "DD-PBE0": -1.06, "HISS": -1.25, "HSE06, relaxed": -0.89}, {"member": "cell 8, site 90", "r²SCAN": -0.61, "HSE06": -1.05, "DD-PBE0": -1.04, "HISS": -1.11, "HSE06, relaxed": -0.96}], "agreement": {"margin": 0.05, "all methods": {"on_each_member's_sign": {"agree": 4, "disagree": 0}, "on_each_pair's_order": {"agree": 0, "disagree": 5, "too_close_to_tell": 1}}, "r²SCAN against HSE06, relaxed": {"on_each_member's_sign": {"agree": 4, "disagree": 0}, "on_each_pair's_order": {"agree": 3, "disagree": 2, "too_close_to_tell": 1}, "mean_difference": 0.55, "mean_absolute_difference_as_percent_of_the_mean_size": 54.3, "mean_absolute_difference_in_changes_between_members_as_percent_of_their_mean_size": 269.0}, "HSE06 against HSE06, relaxed": {"on_each_member's_sign": {"agree": 4, "disagree": 0}, "on_each_pair's_order": {"agree": 2, "disagree": 3, "too_close_to_tell": 1}, "mean_difference": -0.0125, "mean_absolute_difference_as_percent_of_the_mean_size": 16.0, "mean_absolute_difference_in_changes_between_members_as_percent_of_their_mean_size": 157.5}, "DD-PBE0 against HSE06, relaxed": {"on_each_member's_sign": {"agree": 4, "disagree": 0}, "on_each_pair's_order": {"agree": 2, "disagree": 3, "too_close_to_tell": 1}, "mean_difference": -0.02, "mean_absolute_difference_as_percent_of_the_mean_size": 15.8, "mean_absolute_difference_in_changes_between_members_as_percent_of_their_mean_size": 158.6}, "HISS against HSE06, relaxed": {"on_each_member's_sign": {"agree": 4, "disagree": 0}, "on_each_pair's_order": {"agree": 0, "disagree": 4, "too_close_to_tell": 2}, "mean_difference": -0.143, "mean_absolute_difference_as_percent_of_the_mean_size": 16.5, "mean_absolute_difference_in_changes_between_members_as_percent_of_their_mean_size": 146.0}}}, {"quantity": "the formation energy at charge +2, in eV", "methods_and_checks": ["Plane-wave PAW DFT in our DFT code, in periodic amorphous cells of about 72 metal atoms that a learned potential quenched and r²SCAN relaxed. r²SCAN found the structures, and the hybrids are single points there. DD-PBE0 has 1/ε∞ of exact exchange, and HISS is a double range-separated hybrid. Each site is an O that was chosen for having the largest share of its cell's highest filled level in r²SCAN. \"HSE06, relaxed\" is no single point, but has each structure converged again in HSE06. At each charge DFT relaxed starting structures about the site. Where a first round of those gave a form of the wanted sort, with an even number of electrons, a learned potential proposed more. The lowest form of that sort was taken, which needn't be the lowest in the cell. Where hops were searched, it then settled, step by step, into any lower minimum that it reaches with its charge kept, either over less than 0.2 eV or, if that minimum is no hop away, by a way no higher than its lowest hop. The film wasn't annealed about it. No atom comes or goes, and charge 0 is the perfect film. At +2 two O are bonded, as a peroxide. The first starts lay within about 3.5 Å of the chosen O, and were followed wherever they relaxed to. At +1 one hole is trapped, within 4.2 Å of the chosen O, and may lie on other atoms. A single hole counts as trapped if two atoms have at least 0.45 of its spin in r²SCAN, by Hirshfeld's moments. r²SCAN tends to spread a hole, and to distort the film too little about it. It may find none where a hybrid would, and the hybrids' single points may bind one too weakly. That, or a missed form, would make the correlation energy U too low. So a hole was also relaxed in HSE06 directly, with the metals pushed back from one O near the defect, and the spin set there. It began from r²SCAN's lowest minimum, or from the form with no hole, and r²SCAN's starts may include its result. In \"HSE06, relaxed\", levels and comparisons between sites take the lower of the two forms, unless that hole went over 4.2 Å away. Where it's over 0.1 eV the lower, those comparisons leave out the other methods' values that involve this charge, as a film's means always do. They leave out those values in every method where HSE06's hole didn't stay at the defect, and r²SCAN's lies over 0.2 eV above one that spread or went elsewhere. A formation energy has the Fermi level at the same method's conduction edge and has Kumagai and Oba's correction for a charge's images. A level (q/q′) is the Fermi level at which those charges' lowest forms tie. Unless they say otherwise, levels are counted from the same method's conduction edge in the perfect cell, with its atoms at rest, so a positive one is in the band. The valence edge is that cell's highest filled level, and a level under it means that the holes would rather be in the band. Two charges' forms may lie at different places, and what is calculated from both then includes the energy of that move. A site that has no such form, as one that traps nothing, has no value. At 30 sites of ten such defects in three compositions, r²SCAN's search was repeated with up to twice the starts and other random shakes. Of their 55 forms, 51 kept their energy within 0.05 eV. The other four differed by 0.3 to 0.5 eV (20 to 35% of r²SCAN's mean gap), two each way, so a search can miss a lower form. In cells four times as large, relaxed again in r²SCAN at the lower cutoff and with no new search, 55 formation energies moved by 0.13 eV, and 39 levels by 0.12 (root mean squares; both about 9% of that gap). Those of charged added O, of two holes and of two trapped electrons moved by up to 0.5. One lone hole spread further there. At the same structures, 16 r²SCAN levels differed in VASP by 0.04 eV, and 47 formation energies by 0.08 (root mean squares; 3 and 6% of that gap). From each method's conduction edge, 27 two-electron levels of added O, and of N, F or Cl in an O's place, lay on average 0.60 eV higher in r²SCAN than in the RPA with G₀W₀'s edge, and 0.42 higher in HSE06 (20 and 14% of G₀W₀'s gap). DD-PBE0's and HISS's differed from the RPA's by 2 and 4% of it (root mean squares). No energy or level of this defect in an amorphous film was compared with a measurement, so those and their trends with composition are unchecked. We found no sound measured energy of a peroxide of In, Ga or Zn. In crystals, the enthalpies of making Li₂O₂, SrO₂ and BaO₂ from their metals' oxides and O₂ were compared with measured ones, at 298 K and with r²SCAN's harmonic modes. HSE06's were too high by 0.29 eV for each added O (a root mean square; 49% of their size), which misses our bar of 0.2 eV, DD-PBE0's by 49%, HISS's by 41% and r²SCAN's by 27%. HSE06's changes between metals were off by 17% of the measured changes, within our bar of 50%. In crystalline β-Ga₂O₃ a spin resonance is put down to a hole that traps itself on one O, though that is disputed. r²SCAN's search found none there, which is a miss. HSE06's direct relaxation was added after that, and so doesn't count, but traps one, with its level 0.14 eV (3% of the gap) over the valence edge. HSE06's gap of amorphous InGaZnO₄ is 21% under measured ones, and DD-PBE0's and HISS's are 8 to 9% over."], "members": [{"member": "cell 1, site 83", "r²SCAN": 2.28, "HSE06": 2.54, "DD-PBE0": 3.12, "HISS": 3.43, "HSE06, relaxed": 2.65}, {"member": "cell 2, site 157", "r²SCAN": 2.09, "HSE06": 2.41, "DD-PBE0": 2.98, "HISS": 3.4}, {"member": "cell 3, site 135", "r²SCAN": 1.95, "HSE06": 2.23, "DD-PBE0": 2.8, "HISS": 3.21, "HSE06, relaxed": 2.26}, {"member": "cell 4, site 135", "r²SCAN": 1.64, "HSE06": 1.9, "DD-PBE0": 2.47, "HISS": 2.73, "HSE06, relaxed": 1.99}, {"member": "cell 5, site 98", "r²SCAN": 2.1, "HSE06": 2.42, "DD-PBE0": 2.99, "HISS": 3.38, "HSE06, relaxed": 2.39}, {"member": "cell 6, site 121", "r²SCAN": 1.91, "HSE06": 2.14, "DD-PBE0": 2.72, "HISS": 3.02, "HSE06, relaxed": 2.17}, {"member": "cell 7, site 110", "r²SCAN": 1.73, "HSE06": 2.04, "DD-PBE0": 2.61, "HISS": 2.94, "HSE06, relaxed": 2.11}, {"member": "cell 8, site 90", "r²SCAN": 1.78, "HSE06": 2.08, "DD-PBE0": 2.66, "HISS": 3.05, "HSE06, relaxed": 2.13}], "agreement": {"margin": 0.05, "all methods": {"on_each_member's_sign": {"agree": 8, "disagree": 0}, "on_each_pair's_order": {"agree": 22, "disagree": 0, "too_close_to_tell": 6}}, "HSE06 against r²SCAN": {"on_each_member's_sign": {"agree": 8, "disagree": 0}, "on_each_pair's_order": {"agree": 25, "disagree": 0, "too_close_to_tell": 3}, "mean_difference": 0.285, "mean_absolute_difference_as_percent_of_the_mean_size": 14.7, "mean_absolute_difference_in_changes_between_members_as_percent_of_their_mean_size": 15.1}, "DD-PBE0 against r²SCAN": {"on_each_member's_sign": {"agree": 8, "disagree": 0}, "on_each_pair's_order": {"agree": 25, "disagree": 0, "too_close_to_tell": 3}, "mean_difference": 0.859, "mean_absolute_difference_as_percent_of_the_mean_size": 44.4, "mean_absolute_difference_in_changes_between_members_as_percent_of_their_mean_size": 13.8}, "HISS against r²SCAN": {"on_each_member's_sign": {"agree": 8, "disagree": 0}, "on_each_pair's_order": {"agree": 22, "disagree": 0, "too_close_to_tell": 6}, "mean_difference": 1.21, "mean_absolute_difference_as_percent_of_the_mean_size": 62.5, "mean_absolute_difference_in_changes_between_members_as_percent_of_their_mean_size": 38.4}, "HSE06, relaxed against r²SCAN": {"on_each_member's_sign": {"agree": 7, "disagree": 0}, "on_each_pair's_order": {"agree": 18, "disagree": 0, "too_close_to_tell": 3}, "mean_difference": 0.33, "mean_absolute_difference_as_percent_of_the_mean_size": 17.3, "mean_absolute_difference_in_changes_between_members_as_percent_of_their_mean_size": 19.8}}}, {"quantity": "the formation energy at charge +1, in eV", "methods_and_checks": ["Plane-wave PAW DFT in our DFT code, in periodic amorphous cells of about 72 metal atoms that a learned potential quenched and r²SCAN relaxed. r²SCAN found the structures, and the hybrids are single points there. DD-PBE0 has 1/ε∞ of exact exchange, and HISS is a double range-separated hybrid. Each site is an O that was chosen for having the largest share of its cell's highest filled level in r²SCAN. \"HSE06, relaxed\" is no single point, but has each structure converged again in HSE06. At each charge DFT relaxed starting structures about the site. Where a first round of those gave a form of the wanted sort, with an even number of electrons, a learned potential proposed more. The lowest form of that sort was taken, which needn't be the lowest in the cell. Where hops were searched, it then settled, step by step, into any lower minimum that it reaches with its charge kept, either over less than 0.2 eV or, if that minimum is no hop away, by a way no higher than its lowest hop. The film wasn't annealed about it. No atom comes or goes, and charge 0 is the perfect film. At +2 two O are bonded, as a peroxide. The first starts lay within about 3.5 Å of the chosen O, and were followed wherever they relaxed to. At +1 one hole is trapped, within 4.2 Å of the chosen O, and may lie on other atoms. A single hole counts as trapped if two atoms have at least 0.45 of its spin in r²SCAN, by Hirshfeld's moments. r²SCAN tends to spread a hole, and to distort the film too little about it. It may find none where a hybrid would, and the hybrids' single points may bind one too weakly. That, or a missed form, would make the correlation energy U too low. So a hole was also relaxed in HSE06 directly, with the metals pushed back from one O near the defect, and the spin set there. It began from r²SCAN's lowest minimum, or from the form with no hole, and r²SCAN's starts may include its result. In \"HSE06, relaxed\", levels and comparisons between sites take the lower of the two forms, unless that hole went over 4.2 Å away. Where it's over 0.1 eV the lower, those comparisons leave out the other methods' values that involve this charge, as a film's means always do. They leave out those values in every method where HSE06's hole didn't stay at the defect, and r²SCAN's lies over 0.2 eV above one that spread or went elsewhere. A formation energy has the Fermi level at the same method's conduction edge and has Kumagai and Oba's correction for a charge's images. A level (q/q′) is the Fermi level at which those charges' lowest forms tie. Unless they say otherwise, levels are counted from the same method's conduction edge in the perfect cell, with its atoms at rest, so a positive one is in the band. The valence edge is that cell's highest filled level, and a level under it means that the holes would rather be in the band. Two charges' forms may lie at different places, and what is calculated from both then includes the energy of that move. A site that has no such form, as one that traps nothing, has no value. At 30 sites of ten such defects in three compositions, r²SCAN's search was repeated with up to twice the starts and other random shakes. Of their 55 forms, 51 kept their energy within 0.05 eV. The other four differed by 0.3 to 0.5 eV (20 to 35% of r²SCAN's mean gap), two each way, so a search can miss a lower form. In cells four times as large, relaxed again in r²SCAN at the lower cutoff and with no new search, 55 formation energies moved by 0.13 eV, and 39 levels by 0.12 (root mean squares; both about 9% of that gap). Those of charged added O, of two holes and of two trapped electrons moved by up to 0.5. One lone hole spread further there. At the same structures, 16 r²SCAN levels differed in VASP by 0.04 eV, and 47 formation energies by 0.08 (root mean squares; 3 and 6% of that gap). From each method's conduction edge, 27 two-electron levels of added O, and of N, F or Cl in an O's place, lay on average 0.60 eV higher in r²SCAN than in the RPA with G₀W₀'s edge, and 0.42 higher in HSE06 (20 and 14% of G₀W₀'s gap). DD-PBE0's and HISS's differed from the RPA's by 2 and 4% of it (root mean squares). No energy or level of this defect in an amorphous film was compared with a measurement, so those and their trends with composition are unchecked. We found no sound measured energy of a peroxide of In, Ga or Zn. In crystals, the enthalpies of making Li₂O₂, SrO₂ and BaO₂ from their metals' oxides and O₂ were compared with measured ones, at 298 K and with r²SCAN's harmonic modes. HSE06's were too high by 0.29 eV for each added O (a root mean square; 49% of their size), which misses our bar of 0.2 eV, DD-PBE0's by 49%, HISS's by 41% and r²SCAN's by 27%. HSE06's changes between metals were off by 17% of the measured changes, within our bar of 50%. In crystalline β-Ga₂O₃ a spin resonance is put down to a hole that traps itself on one O, though that is disputed. r²SCAN's search found none there, which is a miss. HSE06's direct relaxation was added after that, and so doesn't count, but traps one, with its level 0.14 eV (3% of the gap) over the valence edge. HSE06's gap of amorphous InGaZnO₄ is 21% under measured ones, and DD-PBE0's and HISS's are 8 to 9% over."], "members": [{"member": "cell 1, site 83", "HSE06, relaxed": 1.99}, {"member": "cell 2, site 157", "HSE06, relaxed": 1.76}, {"member": "cell 3, site 135", "r²SCAN": 1.37, "HSE06": 1.7, "DD-PBE0": 1.98, "HISS": 2.18, "HSE06, relaxed": 1.65}, {"member": "cell 4, site 135", "r²SCAN": 0.92, "HSE06": 1.37, "DD-PBE0": 1.67, "HISS": 1.92, "HSE06, relaxed": 1.57}, {"member": "cell 5, site 98", "HSE06, relaxed": 1.54}, {"member": "cell 6, site 121", "HSE06, relaxed": 1.35}, {"member": "cell 7, site 110", "r²SCAN": 0.98, "HSE06": 1.54, "DD-PBE0": 1.84, "HISS": 2.1, "HSE06, relaxed": 1.5}, {"member": "cell 8, site 90", "r²SCAN": 1.2, "HSE06": 1.56, "DD-PBE0": 1.85, "HISS": 2.08, "HSE06, relaxed": 1.54}], "agreement": {"margin": 0.05, "all methods": {"on_each_member's_sign": {"agree": 4, "disagree": 0}, "on_each_pair's_order": {"agree": 3, "disagree": 1, "too_close_to_tell": 2}}, "r²SCAN against HSE06, relaxed": {"on_each_member's_sign": {"agree": 4, "disagree": 0}, "on_each_pair's_order": {"agree": 3, "disagree": 1, "too_close_to_tell": 2}, "mean_difference": -0.448, "mean_absolute_difference_as_percent_of_the_mean_size": 28.6, "mean_absolute_difference_in_changes_between_members_as_percent_of_their_mean_size": 268.8}, "HSE06 against HSE06, relaxed": {"on_each_member's_sign": {"agree": 4, "disagree": 0}, "on_each_pair's_order": {"agree": 3, "disagree": 1, "too_close_to_tell": 2}, "mean_difference": -0.0225, "mean_absolute_difference_as_percent_of_the_mean_size": 5.0, "mean_absolute_difference_in_changes_between_members_as_percent_of_their_mean_size": 160.4}, "DD-PBE0 against HSE06, relaxed": {"on_each_member's_sign": {"agree": 4, "disagree": 0}, "on_each_pair's_order": {"agree": 3, "disagree": 1, "too_close_to_tell": 2}, "mean_difference": 0.27, "mean_absolute_difference_as_percent_of_the_mean_size": 17.3, "mean_absolute_difference_in_changes_between_members_as_percent_of_their_mean_size": 154.2}, "HISS against HSE06, relaxed": {"on_each_member's_sign": {"agree": 4, "disagree": 0}, "on_each_pair's_order": {"agree": 3, "disagree": 1, "too_close_to_tell": 2}, "mean_difference": 0.505, "mean_absolute_difference_as_percent_of_the_mean_size": 32.3, "mean_absolute_difference_in_changes_between_members_as_percent_of_their_mean_size": 158.3}}}]}